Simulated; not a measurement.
{"material": "amorphous Ga₂₆S₇₄", "nominal_atomic_percent": {"Ga": 26.0, "S": 74.0}, "how_its_cells_were_made": "A learned potential (a NEP) cooled 6 melts of about 100 atoms (starting temperature 1200 K) at 0.7 K/ps, under 0.3 GPa, and another, PET-MAD, annealed them. VASP, in r²SCAN+rVV10 without spin, then relaxed each glass's atoms and volume at 0 K. The melts were cooled under a load, which was chosen to bring six trial glasses near their measured densities. So fast a quench leaves more disorder than a real glass has, and the composition may really crystallise or unmix.", "cell": "Number 4 of 6. One cell's values scatter about the glass's.", "atoms_in_the_cell": {"Ga": 26, "S": 74}, "structure": {"method": "A learned potential's quench, last relaxed in r²SCAN+rVV10 by our DFT code.", "cubic_cell_side_angstrom": 13.537, "positions_angstrom": {"Ga": [[1.54, 3.26, 2.47], [4.84, 5.91, 2.32], [6.29, 1.76, 10.12], [4.63, 12.2, 9.09], [7.9, 12.47, 4.06], [6.73, 5.2, 10.3], [8.68, 6.22, 7.58], [7.94, 11.28, 10.81], [6.34, 8.63, 8.73], [2.47, 5.14, 12.96], [2.41, 7.84, 4.19], [12.64, 12.26, 7.49], [11.08, 13.35, 4.49], [3.65, 4.1, 9.31], [5.49, 1.41, 4.3], [6.03, 7.24, 5.47], [0.37, 9.12, 7.79], [5.26, 10.73, 5.68], [1.86, 7.21, 10.27], [9.46, 2.97, 9.39], [13.28, 8.67, 1.4], [11.14, 1.44, 7.4], [3.05, 8.32, 0.7], [8.48, 9.34, 5.9], [10.9, 13.14, 10.35], [3.95, 1.59, 7.24]], "S": [[0.52, 0.19, 1.39], [0.25, 10.76, 6.29], [11.55, 7.73, 0.11], [13.29, 0.35, 4.63], [3.08, 7.19, 12.22], [5.75, 0.43, 8.23], [11.87, 6.29, 8.01], [5.85, 3.64, 8.85], [10.69, 9.91, 5.59], [2.24, 1.18, 1.83], [2.82, 12.45, 10.45], [8.52, 8.54, 8.06], [12.02, 8.2, 8.72], [6.05, 12.56, 2.61], [2.45, 10.46, 0.33], [0.31, 4.93, 12.4], [1.82, 9.28, 9.48], [13.52, 1.11, 13.1], [5.24, 0.67, 11.85], [12.98, 4.05, 4.96], [7.59, 8.27, 4.19], [1.43, 3.59, 4.75], [9.85, 7.64, 1.18], [8.65, 2.18, 3.68], [6.83, 10.25, 0.14], [12.49, 5.12, 3.29], [12.61, 9.87, 3.21], [10.62, 2.08, 3.99], [5.16, 7.77, 1.2], [4.43, 12.9, 4.44], [11.33, 8.61, 4.19], [4.1, 6.3, 4.47], [8.96, 5.31, 9.75], [3.88, 3.83, 11.62], [1.44, 7.25, 2.05], [9.08, 9.26, 11.46], [13.0, 3.85, 1.75], [12.64, 11.88, 9.65], [7.75, 11.89, 13.02], [9.84, 12.17, 3.03], [0.48, 10.13, 13.38], [2.35, 2.51, 8.51], [7.41, 11.41, 6.09], [2.78, 10.03, 3.88], [3.33, 6.25, 8.5], [10.63, 6.24, 6.37], [4.5, 2.93, 5.51], [11.52, 1.77, 9.65], [3.51, 11.46, 7.14], [7.85, 8.59, 12.86], [10.5, 12.87, 6.66], [10.73, 13.04, 12.62], [5.74, 7.19, 10.29], [3.33, 4.37, 1.41], [2.97, 13.22, 6.17], [8.97, 12.45, 9.32], [4.97, 8.71, 6.93], [3.27, 0.67, 11.39], [1.12, 7.4, 6.17], [11.52, 1.32, 13.18], [5.77, 4.38, 12.28], [13.35, 0.9, 6.64], [9.51, 2.93, 7.15], [7.73, 1.01, 5.14], [8.29, 1.99, 11.01], [8.37, 5.22, 2.86], [5.88, 10.53, 10.05], [4.84, 9.78, 3.69], [6.92, 5.45, 6.46], [1.68, 5.73, 7.22], [6.03, 1.06, 2.12], [9.47, 5.54, 1.18], [0.59, 5.32, 10.37], [6.57, 4.41, 2.31]]}}, "density": {"method": "The volume that VASP's r²SCAN+rVV10 gave after the learned potential's quench.", "known_error": "It was about 4% under the measured density in 32 chalcogenide glasses and films.", "g_per_cm3": 2.8}, "thermal_conductivity": {"method": "Calculated by the harmonic theory of Allen and Feldman, in r²SCAN+rVV10 without spin, by our plane-wave PAW DFT code. That relaxed the cell's atoms again at its volume, to 0.003 eV/Å, and found its force constants by perturbation theory, at 420 eV and Γ. They were interpolated to 4×4×4 wavevectors. The long-ranged forces of the Born charges are left out in this cell, where the filled and empty levels at that k-point, which may be a defect's, lie within 0.5 eV, and the levels there are smeared by 0.05 eV. A mode's diffusivity sums its couplings to the others by the heat flux, and we gave that sum's delta function a Gaussian's standard deviation of 0.61 meV, which is four spacings of the lower half of the modes. The modes have Bose–Einstein statistics, and the structure is frozen at every temperature. Anharmonicity, the long free paths of sound waves, any electrons' heat and a film's interfaces are left out.", "known_error": "It usually reads low, and it failed its check on changes. For about 35 chalcogenide glasses and films at room temperature, it gave a median of about 0.75 of the measured value, and 0.6 to 1.15 for eight in ten. Most bulk selenides read about 0.7, as did Ge₂Sb₂Te₅, the best-measured film, while one laboratory's films and two Te-rich glasses mostly read high. It followed the changes among bulk Ge–Ga–Se glasses, but among like tellurides it did worse than assuming none. Other temperatures are unchecked, and many such glasses soften or crystallise below 600 K.", "at_300_k_w_per_m_k": 0.184, "along_x_y_and_z_at_300_k_w_per_m_k": [0.191, 0.202, 0.16], "by_temperature_w_per_m_k": {"100 K": 0.154, "150 K": 0.17, "200 K": 0.178, "250 K": 0.182, "300 K": 0.184, "400 K": 0.187, "500 K": 0.189, "600 K": 0.189}}, "run_times": ["r²SCAN+rVV10 relaxation, perturbation theory and Allen–Feldman sums in our DFT code (100 atoms): 671 s on 16 vCPUs (AMD EPYC)."]}